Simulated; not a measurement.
{"formula": "Li4Ca2MgSi2N6", "space_group": "C2/m", "property": "point defect", "of": {"defect": "La on Ca's site"}, "method": {"name": "HSE06 supercell at one k-point, with the atoms held where r²SCAN left them after a search in PBEsol, and corrected for its size", "program": "VASP 6.6.1, with our DFT code for the band gap and the permittivities, and pydefect 0.10.1 for the correction"}, "notes": ["Charges from +1 to −3 were calculated, in a supercell of 90 atoms whose images lie 9.8 Å apart. There, at one mean-value k-point, away from Γ, VASP relaxed 20 defect structures with PBEsol, and then, with r²SCAN, the best at each charge that the defect held. A relaxation stops, often at its first step in the second functional, once it is predicted to gain under 4 meV more in the first or 8 meV in the second, and that gain is counted. One that runs out of steps may have up to 50 meV left. The size correction (after Kumagai and Oba) uses a static permittivity of 10 to 31 by axis.", "Where La has a partly filled d or f shell, its levels are less sure, since its structures and spins come from semilocal functionals, and a hybrid too can misplace such a shell.", "Each charge's spin was chosen at a k-point that splits degenerate levels, and in PBEsol unless another came close there, so a higher one may be the true one. Only the nearest neighbours are listed, so longer bonds may be left out.", "The remaining notes are on the crystal's structure and ground state.", "The gap in r²SCAN is typically 20 to 30% too narrow, by our tests."], "caution": "Some of these results are doubtful; see the notes after them.", "structure": {"cell": {"a": 5.876, "b": 9.774, "c": 5.597, "beta": 94.88}, "sites": [["Li", "8j", 0.1611, 0.1711, 0.6244], ["Ca", "4g", 0, 0.3221, 0], ["Mg", "2a", 0, 0, 0], ["Si", "4i", 0.3213, 0, 0.3674], ["N", "4i", 0.378, 0, 0.6873], ["N", "8j", 0.1776, 0.1442, 0.2521]], "relaxed_in": "r²SCAN", "starting_structure": "a calculated one from the Materials Project"}, "values": {"host_band_gap_eV": 4.59, "stable_charges": null, "transition_levels": [{"charges": "+1/0", "above_valence_band_eV": null, "below_conduction_band_eV": null}, {"charges": "0/-1", "above_valence_band_eV": null, "below_conduction_band_eV": null}]}, "ground_state": {"method": "r²SCAN", "program": "our DFT code", "energy_above_hull_meV_per_atom": 0, "magnetic_order": "none"}, "notes_on_the_results": {"notes": ["VASP then ran HSE06 on six of the defect's structures and on the perfect cell, with the atoms held. Those are the states that were stable in r²SCAN or might become so, with any other spin that lay lowest in PBEsol but that neither of the two could hold, and the hybrid hasn't tested any other charge. The valence-band top is the perfect cell's highest level, moved by r²SCAN's step from its k-point to the true top, and the gap of 4.6 eV is HSE06's by our DFT code.", "The study in r²SCAN has these doubts. At a charge of 0 the electron settles on La, whose empty 4f levels r²SCAN puts too low, so that charge's energy and levels aren't settled. At a charge of −1 the electron settles on La, whose empty 4f levels r²SCAN puts too low, so that charge's energy and levels aren't settled. At a charge of −2 the electron settles on La, whose empty 4f levels r²SCAN puts too low, so that charge's energy and levels aren't settled. Whether a charge more negative than 0 is stable isn't known, since that turns on an energy that this method can't give. The hybrid ran only on its structures, so a level beside a charge of 0, −1 and −2 isn't settled here either.", "As the Fermi level rises through the gap, the defect's charge seems to go from +1 to 0, then −1. (+1/0) isn't settled, and came out 3.87 eV above the valence-band top and 0.72 eV below the conduction-band bottom. (0/−1) isn't settled, and came out 4.15 eV above the valence-band top and 0.44 eV below the conduction-band bottom.", "Counting from the valence-band top, the study from r²SCAN's energies, in the same gap, has (+1/0) at 3.62 eV; (0/−1) unsettled at 4.39 eV; (−1/−2) at 4.53 eV. That study's energy at a charge of 0 isn't plain r²SCAN's, whose self-interaction tends to spread a carrier. The trapped electron's energy is taken from its orbital, as calculated in the same structure without that carrier. Not all of that study's levels are settled.", "At a charge of +1, it has 6 N at 2.43 to 2.55 Å and 4 Li at 2.85 to 2.88 Å, where Ca had 6 N at 2.42 to 2.53 Å and 4 Li at 2.77 to 2.80 Å. At a charge of 0, with one unpaired electron and 58% of the atoms' spin on one La, it has 6 N at 2.47 to 2.61 Å and 4 Li at 2.78 to 2.89 Å, where Ca had 6 N at 2.42 to 2.53 Å and 4 Li at 2.77 to 2.80 Å. At a charge of −1, with two unpaired electrons and 58% of the atoms' spin on one La, it has 6 N at 2.55 to 2.67 Å, 4 Li at 2.77 to 2.90 Å and 2 Si at 2.97 to 3.02 Å, where Ca had 6 N at 2.42 to 2.53 Å, 4 Li at 2.77 to 2.80 Å and 2 Si at 2.95 Å.", "With self-interaction taken out, the study in r²SCAN traps an electron 0.97 eV from the conduction-band bottom, at a charge of 0. Methods can differ by half an eV or more on such a carrier, even on one structure.", "In r²SCAN another spin lay about as low at a charge of −2. The hybrid may not have been run with that spin, so such a charge may be more stable than it seems here.", "HSE06 often makes so wide a gap too narrow, by a few tenths of an eV or, in the widest, by over 2 eV, so levels may lie further from one edge or both than is given, and one just inside the true gap may be missed."], "on_the_method": {"known_error": "Twenty donors' levels were 0.13 eV from measured ones on average, but the eight deeper than 0.1 eV were 0.3 off and the worst 1.2."}}, "run_times": {"this_property": ["Our DFT code, r²SCAN single point (15 atoms, 60 k-points): 8 s on 4 vCPUs (AMD EPYC).", "Our DFT code, HSE06 single point with band energies (15 atoms, 36 k-points, bands at 5 k-points): 34 s on 16 vCPUs (AMD EPYC).", "Our DFT code, r²SCAN single point with band energies (15 atoms, 126 k-points, bands at 4 k-points): 12 s on 4 vCPUs (AMD EPYC).", "Our DFT code, r²SCAN DFPT Γ-point phonons, permittivity and Born charges with their ground state (15 atoms, 60 k-points, further k-points of its own for the field's response): 26 s on 16 vCPUs (AMD EPYC).", "Our DFT code, r²SCAN DFPT Γ-point phonons with their ground state (15 atoms, 240 k-points): 39 s on 16 vCPUs (AMD EPYC).", "pydefect, finite-size charge corrections, 33 runs: 2 to 4 s each on 4 vCPUs, summing to 82 s.", "Its runs, timed or not, include those on the perfect crystal, and the semilocal search for the defect's structures."]}}